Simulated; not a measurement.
{"formula": "LaIr2Zn4", "space_group": "P4_2/mnm", "property": "Bader charges", "method": {"name": "r²SCAN, with Bader's analysis of the density", "program": "our DFT code", "known_error": "In our tests on over 100 crystals, our DFT code's and VASP's mean charges of an element differed by 0.01 e in the median, and by about 0.3 e at most, in perchlorates, where our DFT code's match a calculation with all the electrons."}, "notes": ["A Bader charge is not an oxidation state: in a salt it's usually smaller, and in an alloy it also counts how the atoms share the space.", "Our own script averages the atoms' charges, and gives any maximum of the density on a bond between two like atoms of a non-metal or metalloid to those atoms.", "Electrons between the atoms, as in an electride, count as an atom's unless the density has a maximum there.", "The values leave out spin–orbit coupling."], "structure": {"cell": {"a": 7.722, "c": 4.035}, "sites": [["La", "2a", 0, 0, 0], ["Ir", "4f", 0.2891, 0.2891, 0], ["Zn", "8i", 0.1493, 0.5917, 0]], "relaxed_in": "r²SCAN", "starting_structure": "a calculated one from the Alexandria database"}, "values": {"mean_charges_e": {"La": 1.6, "Ir": -1.31, "Zn": 0.26}, "mean_basin_volumes_Å3": {"La": 20.2, "Ir": 23.4, "Zn": 13.3}}, "ground_state": {"method": "r²SCAN", "program": "our DFT code", "energy_above_hull_meV_per_atom": 31, "magnetic_order": "none"}, "run_times": {"this_property": ["Our DFT code, r²SCAN single point with Bader charges (14 atoms, 384 k-points): 47 s on 4 vCPUs (AMD EPYC)."]}}